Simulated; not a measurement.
{"formula": "Sc2CuZn5", "space_group": "Cmcm", "property": "orbital make-up of the electronic states", "method": {"name": "r²SCAN, with Löwdin's projections of the states", "program": "our DFT code", "known_error": "In our tests on 61 crystals, our DFT code and VASP agreed within 0.05 eV on a centre and 1 point on a share nine times in ten, but another choice of orbitals often changes a share by 10 to 60% of itself, and typically moves a centre by 0.1 eV, or by 0.3 for an early metal's d and 0.7 for a metal's p."}, "notes": ["Our DFT code projects the states on free atoms' orbitals, made orthogonal by Löwdin's method, and our own script averages over energy, so counts and shares are approximate.", "A shell's centre is the mean energy of the middle 80% of its filled states, over all its element's atoms, and its marks are the means around their 10% and 90% points. Its count includes its share of the bonds, so a formally empty shell has one too.", "In our tests against measurement (in arXiv:1505.05245 and arXiv:2007.11150), r²SCAN put the d states of Zn and Cd 1.6 to 3.2 eV too high.", "Energies are from the Fermi level, and states are counted down to −12 eV, or −17 for Sc 3d and Zn 3d. A shell may have gaps between its marks, so its centre is a mean and needn't be a level. Weight in a distant band can pull a mark far out, and the centre too.", "Densities of states are of both spins, and are converged to about 5%, except beside narrow peaks and in dips. Those at the Fermi level are averaged over about 0.1 eV, so beside a steep edge they take in its tail.", "The d shell of Sc is wide enough to take in part of the neighbours' states, so its weight in the filled states and at the Fermi level can be too high."], "caution": "Some of these results are doubtful; see the notes after them.", "structure": {"cell": {"a": 3.988, "b": 15.218, "c": 8.679}, "sites": [["Sc", "4a", 0, 0, 0], ["Sc", "4c", 0, 0.1842, 0.25], ["Cu", "4c", 0, 0.545, 0.25], ["Zn", "4c", 0, 0.3897, 0.25], ["Zn", "8f", 0, 0.1975, 0.6026], ["Zn", "8f", 0, 0.3618, 0.5281]], "relaxed_in": "r²SCAN", "starting_structure": "a calculated one from the Alexandria database"}, "values": {"filled_shells": {"Sc 3d": {"electrons_per_atom": 2.1, "centre_eV": -1.65, "lower_mark_eV": -5.3, "upper_mark_eV": -0.2}, "Cu 3d": {"electrons_per_atom": 9.7, "centre_eV": -3.15, "lower_mark_eV": -3.6, "upper_mark_eV": -2.6}, "Zn 3d": {"electrons_per_atom": 10.0, "centre_eV": -7.51, "lower_mark_eV": -8.1, "upper_mark_eV": -7.0}}, "states_at_the_fermi_level_per_eV_per_atom": 0.55, "mean_states_per_eV_per_atom_in_ranges_from_the_fermi_level": {"−1.5 to 0 eV": 0.49, "−0.3 to 0 eV": 0.53, "0 to 0.3 eV": 0.62, "0 to 1.5 eV": 0.53}, "shares_at_the_fermi_level_percent": {"Sc 3d": 54, "Cu 3d": 2, "Zn 3d": 1, "the rest": 42}, "states_at_the_fermi_level_per_eV_per_atom_of_its_element": {"Sc 3d": 1.19, "Cu 3d": 0.11, "Zn 3d": 0.01}}, "ground_state": {"method": "r²SCAN", "program": "our DFT code", "energy_above_hull_meV_per_atom": 94, "magnetic_order": "none"}, "notes_on_the_results": {"notes": ["Within 1.5 eV of the Fermi level the density of states, per eV and atom and averaged over about 0.1 eV, is highest (0.64) at +0.25 eV. Within 1.5 eV of the Fermi level it is lowest (0.35) at −1.40 eV.", "The rest of the states lies in shells that aren't named, such as most elements' outer s, or in no orbital, as between the atoms. At the Fermi level it is so large that the named shells are a poor description. Most metals' empty p shells aren't projected on, so their neighbours' counts and shares take in part of that weight."]}, "run_times": {"this_property": ["Our DFT code, r²SCAN single point with density of states (16 atoms, 324 k-points, 2,312-point k-mesh for the density of states): 73 s on 16 vCPUs (Intel Xeon)."]}}